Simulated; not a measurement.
{"formula": "RaCa6O(PO4)4", "space_group": "R-3m", "property": "refractive index and optical absorption", "method": {"name": "r²SCAN by independent particles, moved to HSE06's gap, without excitons, local fields, phonons or spin–orbit coupling", "program": "dft", "known_error": "In our tests on 54 crystals with direct gaps over 1.2 eV, it missed the refractive index measured below the gap by 3% on average, while Abbe numbers were about a quarter too high, and absorption near the edge was often only half the measured."}, "notes": ["The onsets share the error of HSE06's gap. In our tests on 19 crystals other than halides to which it gave over 6 eV, HSE06 missed the measured gap, mostly an edge of absorption, by 0.65 eV on average, and was usually too narrow.", "The remaining notes are on the crystal's structure and ground state.", "Nearly all the compounds of Ra from which the hull is built are copies of like elements' compounds, so a missing competing phase is likelier than usual.", "The gap in r²SCAN is typically 20 to 30% too narrow, by our tests."], "structure": {"cell": {"a": 7.122, "c": 25.106}, "sites": [["Ra", "3a", 0, 0, 0], ["Ca", "18h", 0.1552, 0.8448, 0.4364], ["P", "6c", 0, 0, 0.1341], ["P", "6c", 0, 0, 0.3166], ["O", "3b", 0, 0, 0.5], ["O", "6c", 0, 0, 0.1957], ["O", "6c", 0, 0, 0.3787], ["O", "18h", 0.1166, 0.8834, 0.7054], ["O", "18h", 0.1185, 0.8815, 0.1156]], "relaxed_in": "r²SCAN", "starting_structure": "a guess, made by putting other elements into another crystal's structure, with its cell estimated from like compounds, by learned potentials and a fit to DFT's volumes"}, "values": {"refractive_index_at_long_wavelengths": 1.69, "electronic_permittivity": 2.85, "refractive_index_at_589_nm": 1.7, "birefringence_at_long_wavelengths": 0.003, "birefringence_at_589_nm": 0.003, "abbe_number": 68, "onset_of_direct_absorption_at_1_per_μm_eV": 6.23, "onset_above_band_gap_eV": 0.19, "onset_of_direct_absorption_at_10_per_μm_eV": 7.58, "direct_absorption_at_589_nm_per_μm": 0, "efficiency_of_an_ideal_solar_cell_0.5_μm_thick_by_direct_absorption_percent": 0.0}, "ground_state": {"method": "r²SCAN", "program": "dft", "energy_above_hull_meV_per_atom": 0, "magnetic_order": "none"}, "notes_on_the_results": {"notes": ["Every transition is moved up by 1.06 eV, which makes the least direct gap 6.05 eV, as in HSE06. That is also its band gap, to within 0.02 eV.", "The transition across r²SCAN's least direct gap, at Γ, is weak: its Kane energy 2|p|²/m is 0.71 eV, as a mean over polarisations (1.1 across c and 0.00 along c). That is summed over the 2 transitions within about 0.03 eV of the lowest. The first transition at that point whose mean Kane energy is 1 eV or more lies 2.18 eV higher.", "Some polarisation reaches 1 per μm at 6.13 eV, and at 7.04 eV all of them do, a spread of 0.91 eV. By axis, it is first reached at 6.13 eV across c and 7.04 eV along c. In between, the strongest absorption falls back to 1.5 per μm, at 6.97 eV.", "Up to 13 eV, the mean ε₂, smoothed by 0.1 eV, has peaks of 3.8 at 10.1 eV and 3.8 at 11.2 eV."]}, "run_times": {"this_property": ["HSE06 single point with band energies (28 atoms, 16 k-points, bands at 2 k-points): 29 s on 32 vCPUs (Intel Xeon).", "r²SCAN single point with independent-particle optics, 2 runs (28 atoms, 4×4×4 k-mesh): 69 s (1 k-point for the optics, 87 empty bands) and 25 min (116 empty bands, k·p interpolation between the k-points) on 4 vCPUs (Intel Xeon).", "Together these used 2.0 vCPU-hours."]}}